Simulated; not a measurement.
{"formula": "Bi14O16(SeO4)5", "space_group": "C2", "property": "point defect", "of": {"defect": "Zr on Bi's site", "site": ["Bi", "4c", 0.0262, 0.0028, 0.3217]}, "method": {"name": "HSE06 supercell at one k-point, with the atoms held where r²SCAN left them after a search in PBEsol, and corrected for its size", "program": "VASP 6.6.1, with our DFT code for the band gap and the permittivities, and pydefect 0.10.1 for the correction", "known_error": "Twenty donors' levels were 0.13 eV from measured ones on average, but the eight deeper than 0.1 eV were 0.3 off and the worst 1.2."}, "notes": ["Where Zr has a partly filled d or f shell, its levels are less sure, since its structures and spins come from semilocal functionals, and a hybrid too can misplace such a shell.", "Only the nearest neighbours are listed, so longer bonds may be left out.", "In such a compound of Bi, HSE06's gap may be too wide as well as too narrow, and the levels' depths err with it.", "The remaining notes are on the crystal's structure and ground state.", "With spin–orbit coupling a gap in r²SCAN is usually too narrow, so it needn't be nearer the real one than the gap without."], "caution": "The crystal's structure or ground state is in some doubt; see the notes after the results.", "values": {"host_band_gap_eV": 3.86, "stable_charges": [1, -1], "transition_levels": [{"charges": "+1/-1", "above_valence_band_eV": 2.11, "below_conduction_band_eV": 1.75}]}, "structure": {"cell": {"a": 35.095, "b": 5.72, "c": 8.316, "beta": 101.44}, "sites": [["Bi", "4c", 0.0262, 0.0028, 0.3217], ["Bi", "4c", 0.0513, 0.499, 0.6129], ["Bi", "4c", 0.1021, 0.4945, 0.2621], ["Bi", "4c", 0.1314, 0.9895, 0.5538], ["Bi", "4c", 0.1788, 0.0031, 0.2172], ["Bi", "4c", 0.2107, 0.5707, 0.5323], ["Bi", "4c", 0.2441, 0, 0.8178], ["Se", "2a", 0, 0.4949, 0], ["Se", "4c", 0.0796, 0.0038, 0.938], ["Se", "4c", 0.1682, 0.5238, 0.893], ["O", "2b", 0, 0.2317, 0.5], ["O", "2b", 0, 0.7249, 0.5], ["O", "4c", 0.0132, 0.3366, 0.8538], ["O", "4c", 0.0356, 0.6575, 0.1016], ["O", "4c", 0.0443, 0.8658, 0.8116], ["O", "4c", 0.0669, 0.1319, 0.0991], ["O", "4c", 0.0732, 0.2731, 0.4307], ["O", "4c", 0.0778, 0.7592, 0.4444], ["O", "4c", 0.0967, 0.1939, 0.823], ["O", "4c", 0.1139, 0.8183, 0.0203], ["O", "4c", 0.1344, 0.5819, 0.7304], ["O", "4c", 0.1479, 0.2227, 0.3695], ["O", "4c", 0.1519, 0.7395, 0.3828], ["O", "4c", 0.1575, 0.4089, 0.0602], ["O", "4c", 0.1938, 0.7643, 0.9525], ["O", "4c", 0.1997, 0.9244, 0.6181], ["O", "4c", 0.1992, 0.3426, 0.8296], ["O", "4c", 0.2295, 0.7376, 0.3308], ["O", "4c", 0.232, 0.2197, 0.3066]], "relaxed_in": "r²SCAN", "starting_structure": "a guess, made by putting other elements into another crystal's structure, and relaxing or resizing it with learned potentials"}, "ground_state": {"method": "r²SCAN", "program": "our DFT code", "energy_above_hull_meV_per_atom": 0, "magnetic_order": "none"}, "notes_on_the_results": {"notes": ["Charges from +1 to −1 were calculated, in a supercell of 110 atoms whose images lie 10.1 Å apart. There, at one mean-value k-point, away from Γ, VASP relaxed 14 defect structures with PBEsol, and then, with r²SCAN, the best at each charge that the defect held. A relaxation stops, often at its first step in the second functional, once it is predicted to gain under 4 meV more in the first or 8 meV in the second, and that gain is counted. One that runs out of steps may have up to 50 meV left. The size correction (after Kumagai and Oba) uses a static permittivity of 22 to 47 by axis. Of three sites it is on the one that is lowest at a charge of +1, by 0.02 and 0.04 eV in PBEsol. Its other charges were started only there, and on another site its levels may differ. Of the seven sites that Bi has, only three were calculated.", "VASP then ran HSE06 on three of the defect's structures and on the perfect cell, with the atoms held. Those are the states that were stable in r²SCAN or might become so, with any other spin that lay lowest in PBEsol but that neither of the two could hold, and the hybrid hasn't tested any other charge. The valence-band top is the perfect cell's highest level, moved by r²SCAN's step from its k-point to the true top, and the gap of 3.9 eV is HSE06's by our DFT code. These values leave out spin–orbit coupling, which narrows the ground state's gap by 0.38 eV.", "As the Fermi level rises through the gap, the defect's charge goes from +1 to −1. (+1/−1) lies 2.11 eV above the valence-band top and 1.75 eV below the conduction-band bottom. It takes more than one electron at once (negative U), and there the charge 0 lies 0.68 eV higher.", "Counting from the valence-band top, the study from r²SCAN's energies, in the same gap, has (+1/−1) at 2.05 eV.", "At a charge of +1, it has 8 O at 2.12 to 2.76 Å, where Bi had 8 O at 2.30 to 2.76 Å. At a charge of −1, it has 8 O at 2.08 to 2.87 Å, where Bi had 8 O at 2.30 to 2.76 Å, and one O atom has moved 1.3 Å away from the defect's site.", "The remaining notes are on the crystal's structure and ground state.", "The ground state's band edges weren't searched for again with spin–orbit coupling, so its gap with that may be too wide.", "Without spin–orbit coupling, a wide gap in r²SCAN of an oxide of Bi is typically within about 10% of the measured edge of absorption."]}, "run_times": {"this_property": ["Our DFT code, r²SCAN single point (55 atoms, 60 k-points): 39 s on 16 vCPUs (AMD EPYC).", "Our DFT code, HSE06 single point with band energies (55 atoms, 15 k-points, bands at 3 k-points): 7.6 min on 32 vCPUs (AMD EPYC).", "Our DFT code, r²SCAN single point with band energies (55 atoms, 25 k-points, bands at 4 k-points): 28 s on 16 vCPUs (AMD EPYC).", "Our DFT code, r²SCAN DFPT Γ-point phonons, permittivity and Born charges with their ground state (55 atoms, 15 k-points, further k-points of its own for the field's response): 10 min on 16 vCPUs (AMD EPYC).", "Our DFT code, r²SCAN DFPT Γ-point phonons with their ground state (55 atoms, 60 k-points): 51 min on 16 vCPUs (AMD EPYC).", "pydefect, finite-size charge corrections, 15 runs: 2 to 4 s each on 4 vCPUs, summing to 40 s.", "Its runs, timed or not, include those on the perfect crystal, and the semilocal search for the defect's structures."]}}